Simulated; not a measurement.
{"formula": "Ba2OSe", "space_group": "P4/nmm", "property": "infrared spectrum", "method": {"name": "r²SCAN+rVV10, from the harmonic vibrations at Γ and the Born charges, with the response to a field in r²SCAN", "program": "dft", "known_error": "In our tests of r²SCAN on 200 measured infrared and Raman lines of 41 crystals, half of the frequencies were within 1.6% and nine in ten within 7%, soft ones worst, but no intensity was compared with a measurement."}, "notes": ["By symmetry, the optical modes are 3A1g + B1g + 4Eg, seen in Raman spectra alone; and 3A2u + 3Eu, seen in infrared spectra alone.", "Only a few kinds of bond are examined in naming a mode's motion, so it may also stretch others.", "The lines are at their harmonic, transverse frequencies. Stability away from Γ wasn't calculated. Intensities are areas, averaged over directions and for a mole of the formula as it's written. A relative one has the largest as 100, and is null where symmetry forbids the line. Brackets give the direction of the field that is absorbed. Only the main shares of the kinetic energy are given.", "The remaining notes are on the crystal's structure and ground state.", "The gap in r²SCAN+rVV10 is typically 20 to 30% too narrow, by our tests."], "structure": {"origin_choice": 2, "cell": {"a": 4.903, "c": 9.677}, "sites": [["Ba", "2a", 0.75, 0.25, 0], ["Ba", "2c", 0.25, 0.25, 0.3445], ["O", "2c", 0.25, 0.25, 0.0948], ["Se", "2c", 0.25, 0.25, 0.6996]], "relaxed_in": "r²SCAN+rVV10", "starting_structure": "a calculated one from the Alexandria database"}, "values": {"infrared_active_lines": 6, "strongest_line_cm-1": 252, "its_intensity_km_per_mol": 1045, "total_intensity_km_per_mol": 2109, "highest_polar_longitudinal_frequency_cm-1": 457, "lines": [{"frequency_cm-1": 38, "symmetry": "Eg", "relative_intensity": null, "raman_active": true, "kinetic_energy": "Ba 61%, Se 37%"}, {"frequency_cm-1": 55, "symmetry": "B1g", "relative_intensity": null, "raman_active": true, "kinetic_energy": "Ba 100%"}, {"frequency_cm-1": 55, "symmetry": "Eu (⊥ c)", "relative_intensity": 0, "raman_active": false, "kinetic_energy": "Ba 93%"}, {"frequency_cm-1": 74, "symmetry": "Eu (⊥ c)", "relative_intensity": 31, "raman_active": false, "kinetic_energy": "Se 73%, Ba 27%"}, {"frequency_cm-1": 79, "symmetry": "Eg", "relative_intensity": null, "raman_active": true, "kinetic_energy": "Se 55%, Ba 44%"}, {"frequency_cm-1": 86, "symmetry": "A2u (∥ c)", "relative_intensity": 10, "raman_active": false, "kinetic_energy": "Se 70%, Ba 30%"}, {"frequency_cm-1": 99, "symmetry": "A1g", "relative_intensity": null, "raman_active": true, "kinetic_energy": "Se 91%"}, {"frequency_cm-1": 114, "symmetry": "Eg", "relative_intensity": null, "raman_active": true, "kinetic_energy": "Ba 79%"}, {"frequency_cm-1": 117, "symmetry": "A1g", "relative_intensity": null, "raman_active": true, "kinetic_energy": "Ba 87%"}, {"frequency_cm-1": 147, "symmetry": "A2u (∥ c)", "relative_intensity": 3, "raman_active": false, "kinetic_energy": "Ba 92%"}, {"frequency_cm-1": 243, "symmetry": "Eg", "relative_intensity": null, "raman_active": true, "kinetic_energy": "O 83%, Ba 16%", "motion": "stretches Ba–O"}, {"frequency_cm-1": 252, "symmetry": "Eu (⊥ c)", "relative_intensity": 100, "raman_active": false, "kinetic_energy": "O 93%", "motion": "stretches Ba–O"}, {"frequency_cm-1": 381, "symmetry": "A2u (∥ c)", "relative_intensity": 57, "raman_active": false, "kinetic_energy": "O 96%", "motion": "stretches Ba–O"}, {"frequency_cm-1": 409, "symmetry": "A1g", "relative_intensity": null, "raman_active": true, "kinetic_energy": "O 95%", "motion": "stretches Ba–O"}]}, "ground_state": {"method": "r²SCAN+rVV10", "program": "dft", "energy_above_hull_meV_per_atom": 29, "magnetic_order": "none"}, "notes_on_the_results": {"notes": ["The Born charges, as means over directions and each element's atoms, are 2.69 for Ba, −2.94 for O and −2.43 for Se."]}, "run_times": {"this_property": ["r²SCAN+rVV10 finite-difference Γ-point phonons with their ground state (8 atoms, 64 k-points): 55 s on 16 vCPUs (Intel Xeon).", "r²SCAN DFPT permittivity and Born charges with their ground state (8 atoms, 64 k-points, further k-points of its own for the field's response): 23 s on 4 vCPUs (AMD EPYC).", "Together these used 16 vCPU-minutes."]}}